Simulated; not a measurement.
{"formula": "SrIr2Al9", "space_group": "P6/mmm", "property": "Mössbauer parameters", "of": {"nucleus": "193Ir"}, "method": {"name": "r²SCAN", "program": "dft", "known_error": "These runs use's own PAW data, which differ from the ground state's."}, "notes": ["Spin–orbit coupling is left out, which can move the gradients at and beside Ir. In our tests it moved some heavy elements' by next to nothing, and Bi's in Bi₂Se₃ by over half."], "values": {"sites": {"Ir": {"isomer_shift_mm_per_s": 0.99, "quadrupole_splitting_mm_per_s": -1.21, "Vzz_1e21_V_per_m2": -7.84, "asymmetry": 0, "Vzz_axis": "along c"}}}, "structure": {"cell": {"a": 8.126, "c": 4.003}, "sites": [["Sr", "1a", 0, 0, 0], ["Ir", "2c", "1/3", "2/3", 0], ["Al", "3f", 0.5, 0, 0], ["Al", "6m", 0.2117, 0.4234, 0.5]], "relaxed_in": "r²SCAN", "starting_structure": "a calculated one from the Open Quantum Materials Database"}, "ground_state": {"method": "r²SCAN", "program": "dft", "energy_above_hull_meV_per_atom": 0, "magnetic_order": "none"}, "notes_on_the_results": {"notes": ["The parameters are for atoms at rest. Velocities are for the γ ray of 73 keV. The splitting has the sign of eQVzz, for the ground level's tabulated quadrupole moment Q of +751 mb (Stone, IAEA, INDC(NDS)-0833, 2021).", "By Löwdin's projections in the DFT code, Ir's d orbitals hold 8.24 electrons, and dxy + dx²−y² − (dxz + dyz)/2 − dz² is −0.06, with z along the axis of Vzz. These counts move charge from anions to cations, so they compare only between sites with like neighbours, and to about 0.03 electron. A positive imbalance makes Vzz more positive, but uneven p orbitals, which aren't counted, often outweigh it.", "The isomer shift is against Ir metal, from the density at the nucleus by a straight line that is fitted to the measured shifts of 7 sites. So few sites make the known error itself unsure, and five of them are complex ions, which we calculated in salts of our own choice."]}, "run_times": {"this_property": ["r²SCAN single point with electric field gradients (12 atoms, 1,024 k-points): 45 s on 4 vCPUs (Intel Xeon).", "r²SCAN single point with electric field gradients on a coarser k-mesh as a check (12 atoms, 432 k-points): 28 s on 4 vCPUs (Intel Xeon).", "r²SCAN single point (12 atoms, 432 k-points): 12 s on 4 vCPUs (AMD EPYC).", "Together these used 5.7 vCPU-minutes."]}}